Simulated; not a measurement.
{"formula": "SrGeO3", "space_group": "P-1", "property": "orbital make-up of the electronic states", "method": {"name": "r²SCAN, with Löwdin's projections of the states", "program": "our DFT code", "known_error": "In our tests on 61 crystals, our DFT code and VASP agreed within 0.05 eV on a centre and 1 point on a share nine times in ten, but another choice of orbitals often changes a share by 10 to 60% of itself, and typically moves a centre by 0.1 eV, or by 0.3 for an early metal's d and 0.7 for a metal's p."}, "notes": ["Our DFT code projects the states on free atoms' orbitals, made orthogonal by Löwdin's method, and our own script averages over energy, so counts and shares are approximate.", "A shell's centre is the mean energy of the middle 80% of its filled states, over all its element's atoms, and its marks are the means around their 10% and 90% points. Its count includes its share of the bonds, so a formally empty shell has one too.", "What a shell has below the lowest energy that is counted, as in the 2s bands of N, O and F, is left out, so its count can be short.", "Energies are from the valence-band top, and states are counted down to −12 eV, or −17 for Ge 4s. A shell may have gaps between its marks, so its centre is a mean and needn't be a level. Weight in a distant band can pull a mark far out, and the centre too.", "The shares of the highest filled and the lowest empty state are means over any states that are degenerate with them. Those within 0.3 eV can differ, since a flatter band nearby can outweigh that state.", "The empty d shell of Sr is projected on for the shares, and not for the counts.", "The d shell of Sr is wide enough to take in part of the neighbours' states, so its weight in the filled states can be too high.", "The remaining notes are on the crystal's structure and ground state.", "The gap in r²SCAN is typically 20 to 30% too narrow, by our tests."], "caution": "Some of these results are doubtful; see the notes after them.", "values": {"filled_shells": {"Ge 4s": {"electrons_per_atom": 0.5, "centre_eV": -6.61, "lower_mark_eV": -7.8, "upper_mark_eV": -4.5}, "Ge 4p": {"electrons_per_atom": 1.0, "centre_eV": -3.48, "lower_mark_eV": -5.4, "upper_mark_eV": -1.7}, "O 2p": {"electrons_per_atom": 5.1, "centre_eV": -1.71, "lower_mark_eV": -4.9, "upper_mark_eV": -0.3}}, "shares_within_0.3_eV_of_the_valence_band_top_percent": {"O 2p": 95, "Sr 4d": 2, "Ge 4p": 1, "the rest": 2}, "shares_within_0.3_eV_of_the_conduction_band_bottom_percent": {"Ge 4s": 16, "O 2p": 13, "Sr 4d": 2, "Ge 4p": 1, "the rest": 68}, "shares_of_the_highest_filled_state_percent": {"O 2p": 96, "Sr 4d": 1, "the rest": 2}, "shares_of_the_lowest_empty_state_percent": {"Ge 4s": 15, "O 2p": 10, "Sr 4d": 1, "Ge 4p": 1, "the rest": 72}}, "structure": {"cell": {"a": 8.664, "b": 9.956, "c": 11.178, "alpha": 73.93, "beta": 89.95, "gamma": 77.87}, "sites": [["Sr", "2i", 0.0681, 0.1484, 0.1562], ["Sr", "2i", 0.1011, 0.1488, 0.5155], ["Sr", "2i", 0.2483, 0.4979, 0.0105], ["Sr", "2i", 0.2486, 0.5023, 0.5087], ["Sr", "2i", 0.4153, 0.8501, 0.3371], ["Sr", "2i", 0.4237, 0.8425, 0.9858], ["Ge", "2i", 0.0032, 0.4952, 0.7507], ["Ge", "2i", 0.1056, 0.7909, 0.2165], ["Ge", "2i", 0.2406, 0.2034, 0.861], ["Ge", "2i", 0.2546, 0.7949, 0.7108], ["Ge", "2i", 0.4, 0.2037, 0.359], ["Ge", "2i", 0.4972, 0.5068, 0.7487], ["O", "2i", 0.0037, 0.5866, 0.86], ["O", "2i", 0.0426, 0.4141, 0.4035], ["O", "2i", 0.0774, 0.8963, 0.635], ["O", "2i", 0.0903, 0.1094, 0.8434], ["O", "2i", 0.1234, 0.6265, 0.178], ["O", "2i", 0.1308, 0.7631, 0.3757], ["O", "2i", 0.1849, 0.3684, 0.7403], ["O", "2i", 0.2308, 0.8965, 0.1409], ["O", "2i", 0.2436, 0.76, 0.8708], ["O", "2i", 0.2507, 0.2393, 0.0035], ["O", "2i", 0.2732, 0.1024, 0.3294], ["O", "2i", 0.3148, 0.6288, 0.6745], ["O", "2i", 0.3675, 0.2398, 0.5009], ["O", "2i", 0.3836, 0.3672, 0.2382], ["O", "2i", 0.4015, 0.8937, 0.6467], ["O", "2i", 0.42, 0.0971, 0.8444], ["O", "2i", 0.4539, 0.5865, 0.3588], ["O", "2i", 0.4949, 0.4154, 0.903]], "relaxed_in": "r²SCAN", "starting_structure": "a measured one from the Crystallography Open Database"}, "ground_state": {"method": "r²SCAN", "program": "our DFT code", "energy_above_hull_meV_per_atom": 0, "magnetic_order": "none"}, "notes_on_the_results": {"notes": ["The rest of the states lies in shells that aren't named, such as most elements' outer s, or in no orbital, as between the atoms. At the conduction-band bottom it is so large that the named shells are a poor description. Most metals' empty p shells aren't projected on, so their neighbours' counts and shares take in part of that weight."]}, "run_times": {"this_property": ["Our DFT code, r²SCAN single point with density of states, 2 runs (60 atoms, 3×3×3 k-mesh, 252-point k-mesh for the density of states): 5.8 min each on 16 vCPUs (AMD EPYC).", "Of these, the runs added for the analysis of the shells (methods run: r²SCAN) used 93 vCPU-minutes.", "Of these, the runs added for the analysis of the band edges (methods run: r²SCAN) used 93 vCPU-minutes.", "A calculation may also rest on runs that weren't added for it."]}}